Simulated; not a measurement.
{"formula": "Zr2Ir", "space_group": "I4/mcm", "property": "relaxed structure and formation energy", "method": {"name": "r²SCAN", "program": "dft", "known_error": "On alloys and other crystals with few anions or none in our tests, it missed measured formation enthalpies by 0.05 eV per atom and volumes by 1.5% on average."}, "notes": ["A learned potential took the relaxation's first steps, and DFT finished it. No distortion of lower symmetry was looked for, except any that an order of spins or orbitals brings, so the crystal may be unstable against one.", "The values with spin–orbit coupling rest on a further run, with no atom moved. All the others leave it out.", "The hull is built from a list of measured and predicted phases of these elements, in the same method. Most of those were relaxed by a learned potential and then loosely by DFT, which in a few left the potential's cell as it was.", "In our tests the cohesive energies of 22 transition metals missed by 0.4 eV per atom on average, and a compound carries its elements' errors in proportion.", "The states at the Fermi level are averaged over about 0.1 eV.", "The formation energy is relative to ω-Zr (lower in r²SCAN than its usual form) and fcc Ir.", "A real form can lie above another if it is made at high pressure or temperature. DFT can also misrank two forms, as r²SCAN puts rutile above anatase, and hcp Co above bcc."], "structure": {"cell": {"a": 6.501, "c": 5.779}, "sites": [["Zr", "8h", 0.1735, 0.6735, 0], ["Ir", "4a", 0, 0, 0.25]], "relaxed_in": "r²SCAN", "before_relaxation": {"source": "a calculated one from the Materials Project", "space_group": "I4/mcm", "cell": {"a": 6.502, "c": 5.794}, "sites": [["Zr", "8h", 0.174, 0.674, 0], ["Ir", "4a", 0, 0, 0.25]]}}, "values": {"formation_energy_eV_per_atom": -0.732, "energy_above_hull_meV_per_atom": 33, "cohesive_energy_eV_per_atom": 6.9, "band_gap_eV": 0.0, "states_at_fermi_level_per_eV_per_atom": 0.97, "unenhanced_sommerfeld_coefficient_mJ_per_K2_per_mol_of_atoms": 2.29, "density_g_per_cm3": 10.19, "volume_Å3_per_atom": 20.36, "magnetic_order": "none", "formation_energy_with_spin_orbit_eV_per_atom": -0.733, "band_gap_with_spin_orbit_eV": 0.0, "states_at_fermi_level_with_spin_orbit_per_eV_per_atom": 1.0, "dimensions_of_bonding": 3, "is_polar": false, "nearest_neighbours_Å": {"Zr–Ir": 2.8}, "neighbours": {"Zr": "4 Ir at 2.80 Å and 11 Zr at 3.19 to 3.67 Å", "Ir": "8 Zr at 2.80 Å and 2 Ir at 2.89 Å"}, "lowest_mixture_of_other_formulas": [{"formula": "Zr5Ir3", "space_group": "P6_122", "share_of_atoms": 0.667, "formation_energy_eV_per_atom": -0.825, "structure_is_from": "the Materials Project"}, {"formula": "Zr3Ir", "space_group": "I-42m", "share_of_atoms": 0.333, "formation_energy_eV_per_atom": -0.573, "structure_is_from": "the Materials Project"}], "energy_above_that_mixture_meV_per_atom": 9}, "measured": ["The measured Debye temperature is 209 K, by heat capacity, on a polycrystal (Mandal et al., arXiv:2106.00268, 2021).", "The measured electron–phonon coupling is 0.83, by McMillan's formula, from the critical temperature, on a polycrystal (Mandal et al., arXiv:2106.00268, 2021).", "The measured superconducting critical temperature is 7.26 K, by heat capacity, on a polycrystal (Mandal et al., arXiv:2106.00268, 2021).", "The measured Sommerfeld coefficient is 17.4 mJ/K² per mole of formula units, by heat capacity, on a polycrystal (Mandal et al., arXiv:2106.00268, 2021).", "Measured: Sommerfeld coefficient 5.8 mJ/(K² mol of atoms) (by heat capacity, on a polycrystal)."], "notes_on_the_results": {"notes": ["The crystal lies 33 meV per atom above another structure of this formula, one from Alexandria in space group Pnma. That structure has a formation energy of −0.765 eV per atom and 20.5 Å³ per atom, and is listed with 12 atoms in its primitive cell. On its own mesh of k-points, that structure's gap is zero in r²SCAN.", "The relaxed crystal is itself among the listed phases, one from the Materials Project, and the Materials Project or the COD lists a sample in its space group.", "No lower state came from starting with parallel or opposed spins."]}, "run_times": {"relaxation_and_ground_state": ["r²SCAN single point, 16 runs: from 5 s (6 atoms, 256 k-points, light settings) to 2.1 min (6 atoms, 256 k-points, spin-polarised, light settings) on 4 vCPUs (AMD EPYC), summing to 13 min.", "r²SCAN relaxation (6 atoms, 7×7×7 k-mesh, 5 steps): 22 s on 4 vCPUs (AMD EPYC).", "r²SCAN single point with band energies (6 atoms, 7×7×7 k-mesh, bands at 163 k-points): 12 s on 4 vCPUs (AMD EPYC).", "r²SCAN single point with density of states (6 atoms, 192 k-points, 1,536-point k-mesh for the density of states): 11 s on 4 vCPUs (AMD EPYC).", "r²SCAN+SOC single point with density of states (6 atoms, 192 k-points, 1,536-point k-mesh for the density of states): 47 s on 16 vCPUs (AMD EPYC).", "Together these used 68 vCPU-minutes."]}}